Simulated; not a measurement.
{"material": "amorphous Ti₀.₆Ga₀.₄O₁.₈ on 4H-SiC", "family": "amorphous insulators on GaN and silicon carbide", "design": {"channel": "4H-SiC", "host": "Ti", "guest": "Ga", "share": 0.4, "nitrogen": 0}, "what": "one periodic stack of amorphous Ti₀.₆Ga₀.₄O₁.₈ and 4H-SiC(0001), with two interfaces", "formula": "Ga14Ti21C120H24O75Si120", "method": "Quenched from the melt with the learned potential PET-MAD, and partly relaxed in r²SCAN with the channel's inner planes held. The barriers use this stack's line-up, HSE06 edges for the channel, and dielectric-dependent PBE0 edges for the vibrating glass. The channel is two mirrored halves, whose backs are capped with hydrogen and face each other across a gap.", "check_against_measurements": {"summary": "Barriers for holes were compared with 18 photoemission values from three groups, mostly of simple oxides on GaN. A change of insulator within one group's values was 0.63 eV off, against 1.03 eV for predicting no change, but among the metal oxides alone it was hardly better than predicting no change. Barriers for electrons failed the same check (1.6 eV off, no better than no change), and oxynitrides, the interface's own dipole and the other properties are unchecked.", "properties": {"barrier for holes": {"bar": "missed, with an error in a change of 0.63 eV, where 0.5 was allowed and predicting no change gives 1.03", "least_change_taken_as_resolved": "0.65 eV"}}, "failed": {"barrier for electrons": "an error in a change of 1.63 eV, against a bar of 0.50 and 1.60 for predicting no change"}}, "known_limit": "Against 12 measured cases on GaN and SiC, ten of this method's conduction edges were within about 0.8 eV, as often high as low. MgO's was about 3 eV too low, and that of an oxide of Al and Ti 1.5 eV too high. So a change in the barrier for electrons between insulators was no better than predicting none.", "caveats": ["By our own rule, a cell is partly crystallised if its cations' strongest Bragg peak is over half a perfect crystal's. Glassy ones have 0.15 to 0.4 of it, and some lie between.", "The hybrid's gaps of these glasses can miss those of real films by about 2 eV either way. Silica's is 9.9 eV against a measured 8.9 (Afanas'ev and Stesmans, 2000), and MgO's barriers on GaN are 2.3 eV for holes and 0.1 for electrons, against a measured 1.2 and 2.8 (Supardan and colleagues, 2019)."], "quench_ps": 13.8, "partly_crystallised": false, "strongest_bragg_peak_of_the_cations": 0.343, "barriers_ev": {"electrons": 0.02, "holes": 1.999}, "r2scan_gap_at_one_k_point_ev": 1.693, "largest_force_left_ev_angstrom": 0.098, "structure_from_learned_potential": {"lattice_angstrom": [[9.228, 5.328, 0.0], [-9.228, 5.328, 0.0], [0.0, 0.0, 43.26]], "sites_fractional": [["Si", 0.997, 0.4991, 0.6332], ["Si", 0.1651, 0.83, 0.6339], ["Si", 0.9998, 0.9988, 0.6311], ["Si", 0.1634, 0.3294, 0.6342], ["Si", 0.3306, 0.6626, 0.633], ["Si", 0.3276, 0.1585, 0.6355], ["Si", 0.4994, 0.5028, 0.6324], ["Si", 0.6695, 0.8348, 0.633], ["Si", 0.4987, 0.9961, 0.6343], ["Si", 0.6642, 0.3361, 0.6341], ["Si", 0.8302, 0.6664, 0.6338], ["Si", 0.8323, 0.1707, 0.6337], ["C", 0.1648, 0.6646, 0.6189], ["C", 0.3319, 0.9966, 0.6194], ["C", 0.1672, 0.1661, 0.6189], ["C", 0.3299, 0.4963, 0.619], ["C", 0.4994, 0.8301, 0.6194], ["C", 0.4951, 0.3307, 0.6204], ["C", 0.6666, 0.6672, 0.618], ["C", 0.8333, 0.0037, 0.6185], ["C", 0.6643, 0.1677, 0.6199], ["C", 0.8315, 0.5004, 0.6191], ["C", 0.9987, 0.8299, 0.6187], ["C", 0.9999, 0.3341, 0.619], ["Si", 0.1663, 0.6664, 0.5753], ["Si", 0.333, 0.9995, 0.5757], ["Si", 0.1673, 0.167, 0.5754], ["Si", 0.3325, 0.4992, 0.5753], ["Si", 0.4998, 0.8327, 0.5755], ["Si", 0.4987, 0.3323, 0.5759], ["Si", 0.6669, 0.6669, 0.5749], ["Si", 0.8332, 0.001, 0.5751], ["Si", 0.6662, 0.167, 0.5758], ["Si", 0.8331, 0.5002, 0.5754], ["Si", 0.9997, 0.8322, 0.5752], ["Si", 0.0001, 0.3335, 0.5754], ["C", 0.1667, 0.5, 0.5608], ["C", 0.3333, 0.8333, 0.5608], ["C", 0.1667, 1.0, 0.5608], ["C", 0.3333, 0.3333, 0.5608], ["C", 0.5, 0.6667, 0.5608], ["C", 0.5, 0.1667, 0.5608], ["C", 0.6667, 0.5, 0.5608], ["C", 0.8333, 0.8333, 0.5608], ["C", 0.6667, 1.0, 0.5608], ["C", 0.8333, 0.3333, 0.5608], ["C", 0.0, 0.6667, 0.5608], ["C", 0.0, 0.1667, 0.5608], ["Si", 0.1667, 0.5, 0.5171], ["Si", 0.3333, 0.8333, 0.5171], ["Si", 0.1667, 1.0, 0.5171], ["Si", 0.3333, 0.3333, 0.5171], ["Si", 0.5, 0.6667, 0.5171], ["Si", 0.5, 0.1667, 0.5171], ["Si", 0.6667, 0.5, 0.5171], ["Si", 0.8333, 0.8333, 0.5171], ["Si", 0.6667, 1.0, 0.5171], ["Si", 0.8333, 0.3333, 0.5171], ["Si", 0.0, 0.6667, 0.5171], ["Si", 0.0, 0.1667, 0.5171], ["C", 0.1667, 0.6667, 0.5025], ["C", 0.3333, 0.0, 0.5025], ["C", 0.1667, 0.1667, 0.5025], ["C", 0.3333, 0.5, 0.5025], ["C", 0.5, 0.8333, 0.5025], ["C", 0.5, 0.3333, 0.5025], ["C", 0.6667, 0.6667, 0.5025], ["C", 0.8333, 0.0, 0.5025], ["C", 0.6667, 0.1667, 0.5025], ["C", 0.8333, 0.5, 0.5025], ["C", 0.0, 0.8333, 0.5025], ["C", 0.0, 0.3333, 0.5025], ["Si", 0.1667, 0.6667, 0.4589], ["Si", 0.3333, 0.0, 0.4589], ["Si", 0.1667, 0.1667, 0.4589], ["Si", 0.3333, 0.5, 0.4589], ["Si", 0.5, 0.8333, 0.4589], ["Si", 0.5, 0.3333, 0.4589], ["Si", 0.6667, 0.6667, 0.4589], ["Si", 0.8333, 0.0, 0.4589], ["Si", 0.6667, 0.1667, 0.4589], ["Si", 0.8333, 0.5, 0.4589], ["Si", 0.0, 0.8333, 0.4589], ["Si", 0.0, 0.3333, 0.4589], ["C", 1.0, 0.5, 0.4444], ["C", 0.1667, 0.8333, 0.4444], ["C", 0.0, 0.0, 0.4444], ["C", 0.1667, 0.3333, 0.4444], ["C", 0.3333, 0.6667, 0.4444], ["C", 0.3333, 0.1667, 0.4444], ["C", 0.5, 0.5, 0.4444], ["C", 0.6667, 0.8333, 0.4444], ["C", 0.5, 1.0, 0.4444], ["C", 0.6667, 0.3333, 0.4444], ["C", 0.8333, 0.6667, 0.4444], ["C", 0.8333, 0.1667, 0.4444], ["Si", 1.0, 0.5, 0.4007], ["Si", 0.1667, 0.8333, 0.4007], ["Si", 0.0, 0.0, 0.4007], ["Si", 0.1667, 0.3333, 0.4007], ["Si", 0.3333, 0.6667, 0.4007], ["Si", 0.3333, 0.1667, 0.4007], ["Si", 0.5, 0.5, 0.4007], ["Si", 0.6667, 0.8333, 0.4007], ["Si", 0.5, 1.0, 0.4007], ["Si", 0.6667, 0.3333, 0.4007], ["Si", 0.8333, 0.6667, 0.4007], ["Si", 0.8333, 0.1667, 0.4007], ["C", 0.1667, 0.6667, 0.3861], ["C", 0.3333, 0.0, 0.3861], ["C", 0.1667, 0.1667, 0.3861], ["C", 0.3333, 0.5, 0.3861], ["C", 0.5, 0.8333, 0.3861], ["C", 0.5, 0.3333, 0.3861], ["C", 0.6667, 0.6667, 0.3861], ["C", 0.8333, 0.0, 0.3861], ["C", 0.6667, 0.1667, 0.3861], ["C", 0.8333, 0.5, 0.3861], ["C", 0.0, 0.8333, 0.3861], ["C", 0.0, 0.3333, 0.3861], ["H", 0.1667, 0.6667, 0.3614], ["H", 0.3333, 0.0, 0.3614], ["H", 0.1667, 0.1667, 0.3614], ["H", 0.3333, 0.5, 0.3614], ["H", 0.5, 0.8333, 0.3614], ["H", 0.5, 0.3333, 0.3614], ["H", 0.6667, 0.6667, 0.3614], ["H", 0.8333, 0.0, 0.3614], ["H", 0.6667, 0.1667, 0.3614], ["H", 0.8333, 0.5, 0.3614], ["H", 0.0, 0.8333, 0.3614], ["H", 0.0, 0.3333, 0.3614], ["Si", 0.003, 0.5117, 0.0009], ["Si", 0.1685, 0.8401, 0.0001], ["Si", 0.0042, 0.006, 0.0016], ["Si", 0.1674, 0.3362, 0.0005], ["Si", 0.328, 0.6651, 0.9978], ["Si", 0.3359, 0.1743, 0.0005], ["Si", 0.4999, 0.5013, 0.9986], ["Si", 0.67, 0.8386, 0.999], ["Si", 0.5036, 0.0051, 0.9988], ["Si", 0.6726, 0.342, 0.9997], ["Si", 0.8349, 0.6779, 0.998], ["Si", 0.8326, 0.1719, 0.0001], ["C", 0.1697, 0.6745, 0.0147], ["C", 0.3364, 0.0056, 0.0136], ["C", 0.1689, 0.171, 0.0155], ["C", 0.3343, 0.504, 0.0141], ["C", 0.4991, 0.8343, 0.0123], ["C", 0.5031, 0.3376, 0.0143], ["C", 0.6666, 0.6705, 0.0134], ["C", 0.8353, 0.0057, 0.0144], ["C", 0.6672, 0.1709, 0.0147], ["C", 0.836, 0.5107, 0.0143], ["C", 0.0018, 0.8379, 0.0148], ["C", 0.9997, 0.3394, 0.0141], ["Si", 0.1674, 0.668, 0.0582], ["Si", 0.3341, 0.001, 0.0578], ["Si", 0.1672, 0.1674, 0.0586], ["Si", 0.3339, 0.5012, 0.0577], ["Si", 0.4996, 0.8329, 0.0572], ["Si", 0.5006, 0.3341, 0.0579], ["Si", 0.6666, 0.6671, 0.0575], ["Si", 0.8335, 0.001, 0.0581], ["Si", 0.6665, 0.1672, 0.0581], ["Si", 0.8336, 0.5024, 0.0579], ["Si", 1.0, 0.8333, 0.0582], ["Si", 0.9996, 0.3343, 0.058], ["C", 0.1667, 0.5, 0.0726], ["C", 0.3333, 0.8333, 0.0726], ["C", 0.1667, 1.0, 0.0726], ["C", 0.3333, 0.3333, 0.0726], ["C", 0.5, 0.6667, 0.0726], ["C", 0.5, 0.1667, 0.0726], ["C", 0.6667, 0.5, 0.0726], ["C", 0.8333, 0.8333, 0.0726], ["C", 0.6667, 1.0, 0.0726], ["C", 0.8333, 0.3333, 0.0726], ["C", 0.0, 0.6667, 0.0726], ["C", 0.0, 0.1667, 0.0726], ["Si", 0.1667, 0.5, 0.1164], ["Si", 0.3333, 0.8333, 0.1164], ["Si", 0.1667, 1.0, 0.1164], ["Si", 0.3333, 0.3333, 0.1164], ["Si", 0.5, 0.6667, 0.1164], ["Si", 0.5, 0.1667, 0.1164], ["Si", 0.6667, 0.5, 0.1164], ["Si", 0.8333, 0.8333, 0.1164], ["Si", 0.6667, 1.0, 0.1164], ["Si", 0.8333, 0.3333, 0.1164], ["Si", 0.0, 0.6667, 0.1164], ["Si", 0.0, 0.1667, 0.1164], ["C", 0.1667, 0.6667, 0.131], ["C", 0.3333, 0.0, 0.131], ["C", 0.1667, 0.1667, 0.131], ["C", 0.3333, 0.5, 0.131], ["C", 0.5, 0.8333, 0.131], ["C", 0.5, 0.3333, 0.131], ["C", 0.6667, 0.6667, 0.131], ["C", 0.8333, 0.0, 0.131], ["C", 0.6667, 0.1667, 0.131], ["C", 0.8333, 0.5, 0.131], ["C", 0.0, 0.8333, 0.131], ["C", 0.0, 0.3333, 0.131], ["Si", 0.1667, 0.6667, 0.1746], ["Si", 0.3333, 0.0, 0.1746], ["Si", 0.1667, 0.1667, 0.1746], ["Si", 0.3333, 0.5, 0.1746], ["Si", 0.5, 0.8333, 0.1746], ["Si", 0.5, 0.3333, 0.1746], ["Si", 0.6667, 0.6667, 0.1746], ["Si", 0.8333, 0.0, 0.1746], ["Si", 0.6667, 0.1667, 0.1746], ["Si", 0.8333, 0.5, 0.1746], ["Si", 0.0, 0.8333, 0.1746], ["Si", 0.0, 0.3333, 0.1746], ["C", 1.0, 0.5, 0.189], ["C", 0.1667, 0.8333, 0.189], ["C", 0.0, 0.0, 0.189], ["C", 0.1667, 0.3333, 0.189], ["C", 0.3333, 0.6667, 0.189], ["C", 0.3333, 0.1667, 0.189], ["C", 0.5, 0.5, 0.189], ["C", 0.6667, 0.8333, 0.189], ["C", 0.5, 1.0, 0.189], ["C", 0.6667, 0.3333, 0.189], ["C", 0.8333, 0.6667, 0.189], ["C", 0.8333, 0.1667, 0.189], ["Si", 1.0, 0.5, 0.2328], ["Si", 0.1667, 0.8333, 0.2328], ["Si", 0.0, 0.0, 0.2328], ["Si", 0.1667, 0.3333, 0.2328], ["Si", 0.3333, 0.6667, 0.2328], ["Si", 0.3333, 0.1667, 0.2328], ["Si", 0.5, 0.5, 0.2328], ["Si", 0.6667, 0.8333, 0.2328], ["Si", 0.5, 1.0, 0.2328], ["Si", 0.6667, 0.3333, 0.2328], ["Si", 0.8333, 0.6667, 0.2328], ["Si", 0.8333, 0.1667, 0.2328], ["C", 0.1667, 0.6667, 0.2474], ["C", 0.3333, 0.0, 0.2474], ["C", 0.1667, 0.1667, 0.2474], ["C", 0.3333, 0.5, 0.2474], ["C", 0.5, 0.8333, 0.2474], ["C", 0.5, 0.3333, 0.2474], ["C", 0.6667, 0.6667, 0.2474], ["C", 0.8333, 0.0, 0.2474], ["C", 0.6667, 0.1667, 0.2474], ["C", 0.8333, 0.5, 0.2474], ["C", 0.0, 0.8333, 0.2474], ["C", 0.0, 0.3333, 0.2474], ["H", 0.1667, 0.6667, 0.2721], ["H", 0.3333, 0.0, 0.2721], ["H", 0.1667, 0.1667, 0.2721], ["H", 0.3333, 0.5, 0.2721], ["H", 0.5, 0.8333, 0.2721], ["H", 0.5, 0.3333, 0.2721], ["H", 0.6667, 0.6667, 0.2721], ["H", 0.8333, 0.0, 0.2721], ["H", 0.6667, 0.1667, 0.2721], ["H", 0.8333, 0.5, 0.2721], ["H", 0.0, 0.8333, 0.2721], ["H", 0.0, 0.3333, 0.2721], ["O", 0.294, 0.6454, 0.96], ["O", 0.2277, 0.8873, 0.9066], ["Ti", 0.85, 0.8659, 0.6942], ["O", 0.1511, 0.4193, 0.8597], ["Ti", 0.3652, 0.5244, 0.7015], ["O", 0.1138, 0.2293, 0.7369], ["O", 0.6943, 0.3556, 0.9628], ["O", 0.3219, 0.8965, 0.7235], ["O", 0.856, 0.0654, 0.7742], ["O", 0.0061, 0.8447, 0.8394], ["Ti", 0.6875, 0.3531, 0.8782], ["Ti", 0.3843, 0.0209, 0.8804], ["O", 0.4054, 0.8409, 0.7809], ["O", 0.0576, 0.3295, 0.8001], ["Ti", 0.0093, 0.0462, 0.7512], ["O", 0.4761, 0.4365, 0.7218], ["O", 0.4252, 0.4349, 0.8502], ["Ti", 0.2303, 0.7713, 0.7623], ["O", 0.5065, 0.5247, 0.67], ["Ti", 0.1862, 0.9849, 0.8157], ["O", 0.0114, 0.0011, 0.9635], ["O", 0.9938, 0.6094, 0.9066], ["Ga", 0.7821, 0.3206, 0.7003], ["O", 0.6014, 0.7331, 0.7875], ["O", 0.001, 0.9899, 0.6683], ["O", 0.3092, 0.129, 0.673], ["Ga", 0.6147, 0.775, 0.7474], ["O", 0.4587, 0.6823, 0.7215], ["O", 0.5202, 0.2185, 0.8588], ["Ga", 0.8566, 0.3613, 0.9427], ["O", 0.766, 0.4702, 0.7256], ["Ga", 0.2104, 0.4646, 0.935], ["Ti", 0.3524, 0.5253, 0.8712], ["O", 0.6319, 0.1776, 0.7238], ["Ga", 0.9587, 0.135, 0.8109], ["O", 0.0066, 0.5278, 0.9629], ["O", 0.1698, 0.8487, 0.9615], ["O", 0.5741, 0.4027, 0.7769], ["Ti", 0.852, 0.8715, 0.9376], ["O", 0.1628, 0.8155, 0.6721], ["Ti", 0.6594, 0.0634, 0.9308], ["O", 0.9929, 0.5034, 0.6719], ["Ti", 0.0018, 0.9757, 0.8685], ["O", 0.3122, 0.9561, 0.8426], ["O", 0.4961, 0.4905, 0.9615], ["Ti", 0.1469, 0.6474, 0.6951], ["O", 0.36, 0.1559, 0.9083], ["O", 0.8794, 0.0261, 0.7161], ["O", 0.1646, 0.5802, 0.7783], ["Ga", 0.6284, 0.8936, 0.8765], ["O", 0.3304, 0.1788, 0.9621], ["O", 0.7546, 0.5448, 0.8567], ["O", 0.3395, 0.1827, 0.8012], ["Ti", 0.495, 0.788, 0.81], ["Ga", 0.6814, 0.6233, 0.8852], ["Ga", 0.1524, 0.5169, 0.8207], ["O", 0.8503, 0.3619, 0.8641], ["O", 0.6976, 0.8465, 0.6703], ["Ga", 0.9237, 0.6432, 0.8331], ["O", 0.5167, 0.0079, 0.9607], ["O", 0.1595, 0.3227, 0.6725], ["O", 0.6724, 0.3612, 0.6718], ["Ti", 0.2041, 0.0224, 0.9334], ["O", 0.0644, 0.0485, 0.7923], ["O", 0.1654, 0.3254, 0.9636], ["Ti", 0.6586, 0.5305, 0.7033], ["O", 0.3294, 0.4243, 0.9095], ["Ti", 0.3954, 0.309, 0.7632], ["O", 0.6123, 0.9268, 0.8364], ["Ti", 0.0317, 0.4768, 0.8813], ["O", 0.3158, 0.428, 0.7695], ["O", 0.8166, 0.6716, 0.6719], ["O", 0.8709, 0.5888, 0.7935], ["O", 0.1578, 0.8581, 0.7848], ["Ga", 0.3793, 0.2547, 0.841], ["O", 0.011, 0.3707, 0.9174], ["O", 0.8184, 0.176, 0.9616], ["O", 0.0588, 0.019, 0.9105], ["Ga", 0.4404, 0.3519, 0.9309], ["O", 0.8407, 0.7163, 0.9601], ["Ga", 0.518, 0.9872, 0.7122], ["O", 0.0679, 0.6043, 0.843], ["O", 0.3503, 0.6371, 0.8324], ["O", 0.9094, 0.0544, 0.8493], ["O", 0.7047, 0.2403, 0.9126], ["O", 0.6292, 0.9505, 0.7387], ["Ti", 0.1453, 0.4098, 0.7591], ["O", 0.5516, 0.6916, 0.8798], ["O", 0.3144, 0.6446, 0.6709], ["O", 0.7277, 0.7144, 0.7241], ["Ti", 0.7585, 0.4369, 0.7706], ["O", 0.6102, 0.446, 0.9056], ["O", 0.5007, 0.9862, 0.671], ["Ti", 0.1555, 0.7023, 0.9283], ["O", 0.1877, 0.11, 0.853], ["O", 0.2377, 0.6204, 0.9028], ["Ga", 0.9974, 0.2243, 0.6994], ["O", 0.0467, 0.9268, 0.7242], ["O", 0.3182, 0.1446, 0.7372], ["Ga", 0.7565, 0.1459, 0.7531], ["O", 0.1896, 0.4987, 0.7189], ["O", 0.9161, 0.301, 0.7275], ["O", 0.8411, 0.1959, 0.6716], ["O", 0.7548, 0.9818, 0.9094], ["O", 0.84, 0.7978, 0.8959], ["O", 0.7638, 0.2801, 0.7815], ["Ti", 0.2358, 0.009, 0.708], ["O", 0.5157, 0.9707, 0.8948], ["O", 0.0818, 0.6673, 0.7299], ["O", 0.6963, 0.8597, 0.9612]]}, "structure_after_r2scan": {"lattice_angstrom": [[9.228, 5.328, 0.0], [-9.228, 5.328, 0.0], [0.0, 0.0, 43.26]], "sites_fractional": [["Si", 0.9977, 0.4964, 0.6332], ["Si", 0.1663, 0.8284, 0.634], ["Si", 0.9995, 0.0004, 0.6318], ["Si", 0.1656, 0.3282, 0.6342], ["Si", 0.3322, 0.6608, 0.6336], ["Si", 0.3269, 0.1554, 0.6354], ["Si", 0.5006, 0.5003, 0.6324], ["Si", 0.669, 0.8323, 0.6326], ["Si", 0.4989, 0.9949, 0.6346], ["Si", 0.6653, 0.334, 0.6343], ["Si", 0.8313, 0.6646, 0.6333], ["Si", 0.833, 0.1675, 0.6333], ["C", 0.1657, 0.6628, 0.6193], ["C", 0.3326, 0.9949, 0.6194], ["C", 0.1673, 0.1646, 0.6188], ["C", 0.3317, 0.4956, 0.6191], ["C", 0.4997, 0.8292, 0.6197], ["C", 0.4958, 0.3284, 0.6207], ["C", 0.667, 0.6652, 0.618], ["C", 0.8325, 0.001, 0.6183], ["C", 0.6649, 0.1659, 0.6202], ["C", 0.8325, 0.4987, 0.6192], ["C", 0.9999, 0.8313, 0.6196], ["C", 0.0007, 0.332, 0.6191], ["Si", 0.1665, 0.666, 0.5754], ["Si", 0.3331, 0.9991, 0.5757], ["Si", 0.1673, 0.1666, 0.5753], ["Si", 0.3327, 0.499, 0.5754], ["Si", 0.4998, 0.8324, 0.5756], ["Si", 0.4987, 0.3317, 0.576], ["Si", 0.6668, 0.6665, 0.5749], ["Si", 0.833, 0.0005, 0.575], ["Si", 0.6662, 0.1666, 0.5759], ["Si", 0.8332, 0.4998, 0.5754], ["Si", 0.0001, 0.8328, 0.5755], ["Si", 0.0004, 0.3332, 0.5754], ["C", 0.1667, 0.5, 0.5608], ["C", 0.3333, 0.8333, 0.5608], ["C", 0.1667, 1.0, 0.5608], ["C", 0.3333, 0.3333, 0.5608], ["C", 0.5, 0.6667, 0.5608], ["C", 0.5, 0.1667, 0.5608], ["C", 0.6667, 0.5, 0.5608], ["C", 0.8333, 0.8333, 0.5608], ["C", 0.6667, 1.0, 0.5608], ["C", 0.8333, 0.3333, 0.5608], ["C", 0.0, 0.6667, 0.5608], ["C", 0.0, 0.1667, 0.5608], ["Si", 0.1667, 0.5, 0.5171], ["Si", 0.3333, 0.8333, 0.5171], ["Si", 0.1667, 1.0, 0.5171], ["Si", 0.3333, 0.3333, 0.5171], ["Si", 0.5, 0.6667, 0.5171], ["Si", 0.5, 0.1667, 0.5171], ["Si", 0.6667, 0.5, 0.5171], ["Si", 0.8333, 0.8333, 0.5171], ["Si", 0.6667, 1.0, 0.5171], ["Si", 0.8333, 0.3333, 0.5171], ["Si", 0.0, 0.6667, 0.5171], ["Si", 0.0, 0.1667, 0.5171], ["C", 0.1667, 0.6667, 0.5025], ["C", 0.3333, 0.0, 0.5025], ["C", 0.1667, 0.1667, 0.5025], ["C", 0.3333, 0.5, 0.5025], ["C", 0.5, 0.8333, 0.5025], ["C", 0.5, 0.3333, 0.5025], ["C", 0.6667, 0.6667, 0.5025], ["C", 0.8333, 0.0, 0.5025], ["C", 0.6667, 0.1667, 0.5025], ["C", 0.8333, 0.5, 0.5025], ["C", 0.0, 0.8333, 0.5025], ["C", 0.0, 0.3333, 0.5025], ["Si", 0.1667, 0.6667, 0.4589], ["Si", 0.3333, 0.0, 0.4589], ["Si", 0.1667, 0.1667, 0.4589], ["Si", 0.3333, 0.5, 0.4589], ["Si", 0.5, 0.8333, 0.4589], ["Si", 0.5, 0.3333, 0.4589], ["Si", 0.6667, 0.6667, 0.4589], ["Si", 0.8333, 0.0, 0.4589], ["Si", 0.6667, 0.1667, 0.4589], ["Si", 0.8333, 0.5, 0.4589], ["Si", 0.0, 0.8333, 0.4589], ["Si", 0.0, 0.3333, 0.4589], ["C", 1.0, 0.5, 0.4444], ["C", 0.1667, 0.8333, 0.4444], ["C", 0.0, 0.0, 0.4444], ["C", 0.1667, 0.3333, 0.4444], ["C", 0.3333, 0.6667, 0.4444], ["C", 0.3333, 0.1667, 0.4444], ["C", 0.5, 0.5, 0.4444], ["C", 0.6667, 0.8333, 0.4444], ["C", 0.5, 1.0, 0.4444], ["C", 0.6667, 0.3333, 0.4444], ["C", 0.8333, 0.6667, 0.4444], ["C", 0.8333, 0.1667, 0.4444], ["Si", 1.0, 0.5, 0.4007], ["Si", 0.1667, 0.8333, 0.4007], ["Si", 0.0, 0.0, 0.4007], ["Si", 0.1667, 0.3333, 0.4007], ["Si", 0.3333, 0.6667, 0.4007], ["Si", 0.3333, 0.1667, 0.4007], ["Si", 0.5, 0.5, 0.4007], ["Si", 0.6667, 0.8333, 0.4007], ["Si", 0.5, 1.0, 0.4007], ["Si", 0.6667, 0.3333, 0.4007], ["Si", 0.8333, 0.6667, 0.4007], ["Si", 0.8333, 0.1667, 0.4007], ["C", 0.1667, 0.6667, 0.3861], ["C", 0.3333, 0.0, 0.3861], ["C", 0.1667, 0.1667, 0.3861], ["C", 0.3333, 0.5, 0.3861], ["C", 0.5, 0.8333, 0.3861], ["C", 0.5, 0.3333, 0.3861], ["C", 0.6667, 0.6667, 0.3861], ["C", 0.8333, 0.0, 0.3861], ["C", 0.6667, 0.1667, 0.3861], ["C", 0.8333, 0.5, 0.3861], ["C", 0.0, 0.8333, 0.3861], ["C", 0.0, 0.3333, 0.3861], ["H", 0.1667, 0.6667, 0.3614], ["H", 0.3333, 0.0, 0.3614], ["H", 0.1667, 0.1667, 0.3614], ["H", 0.3333, 0.5, 0.3614], ["H", 0.5, 0.8333, 0.3614], ["H", 0.5, 0.3333, 0.3614], ["H", 0.6667, 0.6667, 0.3614], ["H", 0.8333, 0.0, 0.3614], ["H", 0.6667, 0.1667, 0.3614], ["H", 0.8333, 0.5, 0.3614], ["H", 0.0, 0.8333, 0.3614], ["H", 0.0, 0.3333, 0.3614], ["Si", 0.0017, 0.5076, 0.0009], ["Si", 0.1666, 0.8359, 0.0002], ["Si", 0.0023, 0.0023, 0.0014], ["Si", 0.1663, 0.3329, 0.0007], ["Si", 0.3272, 0.6617, 0.9982], ["Si", 0.3345, 0.1709, 0.0003], ["Si", 0.4989, 0.4985, 0.9988], ["Si", 0.6687, 0.8363, 0.9994], ["Si", 0.5019, 0.0011, 0.9994], ["Si", 0.6717, 0.3382, 0.9997], ["Si", 0.8328, 0.6742, 0.9984], ["Si", 0.8315, 0.1677, 0.0009], ["C", 0.1683, 0.671, 0.0146], ["C", 0.3347, 0.0025, 0.0134], ["C", 0.1676, 0.1676, 0.0153], ["C", 0.3335, 0.5007, 0.0143], ["C", 0.498, 0.8314, 0.0127], ["C", 0.5022, 0.3346, 0.0141], ["C", 0.665, 0.6679, 0.0135], ["C", 0.8347, 0.0026, 0.0146], ["C", 0.666, 0.1678, 0.0149], ["C", 0.8349, 0.5074, 0.0142], ["C", 0.0006, 0.8348, 0.0147], ["C", 0.9989, 0.3363, 0.0141], ["Si", 0.167, 0.6675, 0.0582], ["Si", 0.3338, 0.0005, 0.0578], ["Si", 0.1669, 0.1667, 0.0585], ["Si", 0.3338, 0.5006, 0.0578], ["Si", 0.4993, 0.8322, 0.0573], ["Si", 0.5004, 0.3334, 0.0579], ["Si", 0.6662, 0.6666, 0.0575], ["Si", 0.8335, 0.0005, 0.0583], ["Si", 0.6662, 0.1667, 0.0582], ["Si", 0.8335, 0.5019, 0.0579], ["Si", 0.9998, 0.8328, 0.0582], ["Si", 0.9995, 0.3338, 0.058], ["C", 0.1667, 0.5, 0.0726], ["C", 0.3333, 0.8333, 0.0726], ["C", 0.1667, 1.0, 0.0726], ["C", 0.3333, 0.3333, 0.0726], ["C", 0.5, 0.6667, 0.0726], ["C", 0.5, 0.1667, 0.0726], ["C", 0.6667, 0.5, 0.0726], ["C", 0.8333, 0.8333, 0.0726], ["C", 0.6667, 1.0, 0.0726], ["C", 0.8333, 0.3333, 0.0726], ["C", 0.0, 0.6667, 0.0726], ["C", 0.0, 0.1667, 0.0726], ["Si", 0.1667, 0.5, 0.1164], ["Si", 0.3333, 0.8333, 0.1164], ["Si", 0.1667, 1.0, 0.1164], ["Si", 0.3333, 0.3333, 0.1164], ["Si", 0.5, 0.6667, 0.1164], ["Si", 0.5, 0.1667, 0.1164], ["Si", 0.6667, 0.5, 0.1164], ["Si", 0.8333, 0.8333, 0.1164], ["Si", 0.6667, 1.0, 0.1164], ["Si", 0.8333, 0.3333, 0.1164], ["Si", 0.0, 0.6667, 0.1164], ["Si", 0.0, 0.1667, 0.1164], ["C", 0.1667, 0.6667, 0.131], ["C", 0.3333, 0.0, 0.131], ["C", 0.1667, 0.1667, 0.131], ["C", 0.3333, 0.5, 0.131], ["C", 0.5, 0.8333, 0.131], ["C", 0.5, 0.3333, 0.131], ["C", 0.6667, 0.6667, 0.131], ["C", 0.8333, 0.0, 0.131], ["C", 0.6667, 0.1667, 0.131], ["C", 0.8333, 0.5, 0.131], ["C", 0.0, 0.8333, 0.131], ["C", 0.0, 0.3333, 0.131], ["Si", 0.1667, 0.6667, 0.1746], ["Si", 0.3333, 0.0, 0.1746], ["Si", 0.1667, 0.1667, 0.1746], ["Si", 0.3333, 0.5, 0.1746], ["Si", 0.5, 0.8333, 0.1746], ["Si", 0.5, 0.3333, 0.1746], ["Si", 0.6667, 0.6667, 0.1746], ["Si", 0.8333, 0.0, 0.1746], ["Si", 0.6667, 0.1667, 0.1746], ["Si", 0.8333, 0.5, 0.1746], ["Si", 0.0, 0.8333, 0.1746], ["Si", 0.0, 0.3333, 0.1746], ["C", 1.0, 0.5, 0.189], ["C", 0.1667, 0.8333, 0.189], ["C", 0.0, 0.0, 0.189], ["C", 0.1667, 0.3333, 0.189], ["C", 0.3333, 0.6667, 0.189], ["C", 0.3333, 0.1667, 0.189], ["C", 0.5, 0.5, 0.189], ["C", 0.6667, 0.8333, 0.189], ["C", 0.5, 1.0, 0.189], ["C", 0.6667, 0.3333, 0.189], ["C", 0.8333, 0.6667, 0.189], ["C", 0.8333, 0.1667, 0.189], ["Si", 1.0, 0.5, 0.2328], ["Si", 0.1667, 0.8333, 0.2328], ["Si", 0.0, 0.0, 0.2328], ["Si", 0.1667, 0.3333, 0.2328], ["Si", 0.3333, 0.6667, 0.2328], ["Si", 0.3333, 0.1667, 0.2328], ["Si", 0.5, 0.5, 0.2328], ["Si", 0.6667, 0.8333, 0.2328], ["Si", 0.5, 1.0, 0.2328], ["Si", 0.6667, 0.3333, 0.2328], ["Si", 0.8333, 0.6667, 0.2328], ["Si", 0.8333, 0.1667, 0.2328], ["C", 0.1667, 0.6667, 0.2474], ["C", 0.3333, 0.0, 0.2474], ["C", 0.1667, 0.1667, 0.2474], ["C", 0.3333, 0.5, 0.2474], ["C", 0.5, 0.8333, 0.2474], ["C", 0.5, 0.3333, 0.2474], ["C", 0.6667, 0.6667, 0.2474], ["C", 0.8333, 0.0, 0.2474], ["C", 0.6667, 0.1667, 0.2474], ["C", 0.8333, 0.5, 0.2474], ["C", 0.0, 0.8333, 0.2474], ["C", 0.0, 0.3333, 0.2474], ["H", 0.1667, 0.6667, 0.2721], ["H", 0.3333, 0.0, 0.2721], ["H", 0.1667, 0.1667, 0.2721], ["H", 0.3333, 0.5, 0.2721], ["H", 0.5, 0.8333, 0.2721], ["H", 0.5, 0.3333, 0.2721], ["H", 0.6667, 0.6667, 0.2721], ["H", 0.8333, 0.0, 0.2721], ["H", 0.6667, 0.1667, 0.2721], ["H", 0.8333, 0.5, 0.2721], ["H", 0.0, 0.8333, 0.2721], ["H", 0.0, 0.3333, 0.2721], ["O", 0.2938, 0.6385, 0.9605], ["O", 0.2146, 0.8646, 0.9062], ["Ti", 0.8408, 0.8474, 0.6933], ["O", 0.1491, 0.3972, 0.8605], ["Ti", 0.3673, 0.5076, 0.7017], ["O", 0.1152, 0.2017, 0.7346], ["O", 0.6938, 0.3489, 0.9627], ["O", 0.3216, 0.8708, 0.7231], ["O", 0.8594, 0.0452, 0.7743], ["O", 0.0032, 0.8178, 0.8391], ["Ti", 0.6814, 0.3263, 0.879], ["Ti", 0.3775, 0.993, 0.881], ["O", 0.4004, 0.8154, 0.782], ["O", 0.0591, 0.3072, 0.7999], ["Ti", 0.0099, 0.0221, 0.7507], ["O", 0.4801, 0.418, 0.721], ["O", 0.4224, 0.4044, 0.8505], ["Ti", 0.2297, 0.7468, 0.762], ["O", 0.5095, 0.5165, 0.6703], ["Ti", 0.1845, 0.9548, 0.8159], ["O", 0.0065, 0.9946, 0.9632], ["O", 0.9815, 0.5842, 0.9062], ["Ga", 0.7935, 0.3097, 0.6997], ["O", 0.6061, 0.7184, 0.7884], ["O", 0.9928, 0.0053, 0.6694], ["O", 0.302, 0.1198, 0.6727], ["Ga", 0.6181, 0.7596, 0.7481], ["O", 0.4597, 0.6608, 0.7231], ["O", 0.5164, 0.189, 0.8592], ["Ga", 0.8528, 0.3498, 0.9428], ["O", 0.7718, 0.4552, 0.7252], ["Ga", 0.2153, 0.4587, 0.9354], ["Ti", 0.3504, 0.4968, 0.8704], ["O", 0.6444, 0.1637, 0.7228], ["Ga", 0.9635, 0.1138, 0.8106], ["O", 0.0039, 0.5194, 0.9626], ["O", 0.167, 0.8406, 0.9615], ["O", 0.5717, 0.3737, 0.7764], ["Ti", 0.8494, 0.8636, 0.9373], ["O", 0.1641, 0.8111, 0.6724], ["Ti", 0.6588, 0.0433, 0.933], ["O", 0.9937, 0.4963, 0.6721], ["Ti", 0.9983, 0.9492, 0.8683], ["O", 0.3082, 0.9249, 0.8426], ["O", 0.4957, 0.487, 0.9615], ["Ti", 0.1507, 0.6389, 0.6949], ["O", 0.3557, 0.1298, 0.908], ["O", 0.8678, 0.9978, 0.7185], ["O", 0.1601, 0.5542, 0.7778], ["Ga", 0.6183, 0.8671, 0.878], ["O", 0.3297, 0.1725, 0.9616], ["O", 0.751, 0.5196, 0.8574], ["O", 0.3396, 0.1545, 0.8011], ["Ti", 0.4929, 0.7654, 0.8107], ["Ga", 0.6813, 0.6019, 0.8857], ["Ga", 0.1489, 0.4908, 0.8201], ["O", 0.8438, 0.336, 0.8648], ["O", 0.6923, 0.8376, 0.6704], ["Ga", 0.9184, 0.6158, 0.8332], ["O", 0.5142, 0.9997, 0.9613], ["O", 0.1643, 0.3198, 0.6725], ["O", 0.676, 0.355, 0.6724], ["Ti", 0.2004, 0.0075, 0.9331], ["O", 0.0675, 0.0271, 0.7916], ["O", 0.1639, 0.3196, 0.9639], ["Ti", 0.659, 0.5107, 0.7027], ["O", 0.327, 0.4066, 0.9099], ["Ti", 0.3919, 0.2794, 0.7631], ["O", 0.6035, 0.9025, 0.838], ["Ti", 0.0264, 0.452, 0.8814], ["O", 0.3072, 0.3949, 0.7677], ["O", 0.8212, 0.6682, 0.6717], ["O", 0.8655, 0.5637, 0.7935], ["O", 0.1536, 0.8309, 0.7844], ["Ga", 0.3773, 0.2249, 0.8409], ["O", 0.005, 0.3534, 0.9179], ["O", 0.8166, 0.1669, 0.9622], ["O", 0.0542, 0.0017, 0.9101], ["Ga", 0.4414, 0.3421, 0.9326], ["O", 0.8354, 0.7095, 0.9604], ["Ga", 0.5201, 0.9729, 0.7123], ["O", 0.0632, 0.5769, 0.8427], ["O", 0.348, 0.6065, 0.8316], ["O", 0.9106, 0.0308, 0.8487], ["O", 0.6986, 0.2177, 0.9138], ["O", 0.6213, 0.9309, 0.7406], ["Ti", 0.1378, 0.3844, 0.7568], ["O", 0.5463, 0.6655, 0.8801], ["O", 0.3182, 0.64, 0.6716], ["O", 0.7277, 0.6981, 0.7239], ["Ti", 0.7579, 0.414, 0.7697], ["O", 0.605, 0.4233, 0.906], ["O", 0.4941, 0.9852, 0.6716], ["Ti", 0.1422, 0.682, 0.9284], ["O", 0.1868, 0.0807, 0.8528], ["O", 0.2289, 0.6017, 0.9039], ["Ga", 0.9979, 0.1904, 0.6971], ["O", 0.0523, 0.9124, 0.7219], ["O", 0.3275, 0.1215, 0.7365], ["Ga", 0.7641, 0.1266, 0.7521], ["O", 0.194, 0.4884, 0.7194], ["O", 0.9283, 0.2809, 0.7271], ["O", 0.843, 0.1849, 0.6716], ["O", 0.7506, 0.9602, 0.9095], ["O", 0.8372, 0.7785, 0.8959], ["O", 0.7695, 0.2608, 0.7804], ["Ti", 0.2394, 0.9901, 0.7061], ["O", 0.5067, 0.9429, 0.8969], ["O", 0.0791, 0.6473, 0.7297], ["O", 0.6935, 0.8593, 0.9615]]}, "definitions": "The barrier for holes is the channel's valence edge less the insulator's, and that for electrons is the insulator's conduction edge less the channel's. By our own rule, the glass's valence edge passes over one filled level for every 20 anions, which in oxides usually puts it 0.2 to 0.7 eV under the highest, and with nitrogen can put it further. Its conduction edge passes over up to as many empty levels that are spread over fewer than ten atoms.", "run_times": ["r²SCAN and HSE06 on the channel's crystal (8 atoms): 8 s on 16 vCPUs (Intel Xeon).", "melt, quench and vibrations of the glass with PET-MAD, 6 runs (112 atoms): 2,426 to 2,593 s each on 4 vCPUs (AMD EPYC).", "r²SCAN relaxation of the glass in the DFT code, 6 runs (112 atoms): 169 to 519 s each on 16 vCPUs (AMD EPYC).", "levels of the glass in the DFT code, once with HSE06 and twice with dielectric-dependent PBE0, 6 runs (112 atoms): 354 to 638 s each on 16 vCPUs (AMD EPYC).", "melt and quench of the insulator on the channel with PET-MAD, 10 runs (278 atoms): 991 to 1,732 s each on 16 vCPUs (AMD EPYC, Intel Xeon).", "r²SCAN relaxation of the stack in the DFT code, 10 runs (374 atoms): 245 to 573 s each on 16 vCPUs (Intel Xeon)."]}